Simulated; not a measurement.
{"formula": "Sr3P2", "space_group": "P-3m1", "property": "refractive index and optical absorption", "method": {"name": "r²SCAN+rVV10 by independent particles, moved to HSE06's gap, without excitons, local fields, phonons or spin–orbit coupling", "program": "dft", "known_error": "In our tests on 54 crystals with direct gaps over 1.2 eV, it missed the refractive index measured below the gap by 3% on average, while Abbe numbers were about a quarter too high, and absorption near the edge was often only half the measured."}, "notes": ["The onsets share the error of HSE06's gap. In our tests on 150 semiconductors to which it gave 1 to 4 eV, HSE06 missed the measured gap by 0.3 eV on average, and was up to about 1 eV too narrow in ionic ones."], "caution": "Some of these results are doubtful; see the notes after them.", "values": {"refractive_index_at_long_wavelengths": 2.66, "electronic_permittivity": 7.1, "refractive_index_at_589_nm": 3.4, "refractive_index_at_589_nm_by_polarisation": {"across c": 3.53, "along c": 3.15}, "birefringence_at_long_wavelengths": 0.049, "birefringence_at_589_nm": 0.382, "abbe_number": null, "onset_of_direct_absorption_at_1_per_μm_eV": 1.86, "onset_above_band_gap_eV": 0.5, "onset_of_direct_absorption_at_10_per_μm_eV": 2.21, "direct_absorption_at_589_nm_per_μm": 3.2, "efficiency_of_an_ideal_solar_cell_0.5_μm_thick_by_direct_absorption_percent": 17.0}, "structure": {"cell": {"a": 5.093, "c": 6.757}, "sites": [["Sr", "1a", 0, 0, 0], ["Sr", "2d", "1/3", "2/3", 0.3177], ["P", "2d", "1/3", "2/3", 0.7804]], "relaxed_in": "r²SCAN+rVV10", "starting_structure": "a calculated one from the Alexandria database"}, "ground_state": {"method": "r²SCAN+rVV10", "program": "dft", "energy_above_hull_meV_per_atom": 12, "magnetic_order": "none"}, "notes_on_the_results": {"notes": ["Every transition is moved up by 0.21 eV, which makes the least direct gap 1.82 eV, as in HSE06. The band gap in HSE06 is 1.36 eV, and without phonons nothing is absorbed between the two.", "The transition across r²SCAN+rVV10's least direct gap, at K, is weak: its Kane energy 2|p|²/m is 0.65 eV, as a mean over polarisations (0.00 across c and 2.0 along c). The first transition at that point whose mean Kane energy is 1 eV or more lies 0.36 eV higher.", "Some polarisation reaches 1 per μm at 1.82 eV, and at 2.11 eV all of them do, a spread of 0.28 eV. By axis, it is first reached at 2.11 eV across c and 1.82 eV along c.", "Up to 9 eV, the mean ε₂, smoothed by 0.1 eV, has peaks of 9.3 at 3.9 eV, 7.8 at 5.6 eV and 7.8 at 6.4 eV.", "Light of 589 nm lies above the direct gap, so the index there is the real part of a complex one, which we haven't tested and which can change fast with the wavelength. The mean index rises by 0.0444 from 656 to 486 nm, for an Abbe number of 54.4, which doesn't count, since the crystal absorbs at or near those wavelengths.", "Sunlight (AM1.5G) offers 34.4 mA/cm² above the band gap of 1.36 eV, of which a film 500 nm thick on a mirror, with no reflection at its front, absorbs 17.7 by direct transitions. With only the radiative loss of a perfect absorber with that gap, a film's efficiency would be 17.0%. With so indirect a gap a real film also absorbs with a phonon's help, as silicon does, and could be far more efficient.", "The remaining notes are on the crystal's structure and ground state.", "The crystal lies 12 meV per atom above another structure of this formula, one from the Materials Project in space group I-42d.", "At its size, the gap in r²SCAN+rVV10 is typically 20 to 40% too narrow, by our tests, and can be under half the real one."]}, "run_times": {"this_property": ["HSE06 single point (5 atoms, 108 k-points): 7 s on 16 vCPUs (AMD EPYC).", "r²SCAN+rVV10 single point with independent-particle optics (5 atoms, 144 k-points, 63 bands, k·p interpolation between the k-points): 20 s on 4 vCPUs (AMD EPYC).", "r²SCAN+rVV10 single point with independent-particle optics (5 atoms, 144 k-points, 1 k-point for the optics, 26 empty bands): 10 s on 4 vCPUs (AMD EPYC).", "Together these used 3.9 vCPU-minutes."]}}